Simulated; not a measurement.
{"formula": "CaAu2", "space_group": "P6_3/mmc", "property": "band gap", "method": {"name": "HSE06, without phonons or spin–orbit coupling", "program": "dft", "known_error": "In our tests HSE06 closed several narrow gaps, of up to 0.3 eV, and an optical one of 0.75 eV. A zero can also be false where the real crystal has a lower symmetry."}, "structure": {"cell": {"a": 4.677, "c": 7.157}, "sites": [["Ca", "2b", 0, 0, 0.25], ["Au", "4f", "1/3", "2/3", 0.027]], "relaxed_in": "r²SCAN", "starting_structure": "a calculated one from the Alexandria database"}, "values": {"band_gap_eV": 0.0, "band_gap_with_spin_orbit_eV": null}, "ground_state": {"method": "r²SCAN", "program": "dft", "energy_above_hull_meV_per_atom": 14, "band_gap_eV": 0.0, "band_gap_with_spin_orbit_eV": 0.0, "magnetic_order": "none"}, "notes_on_the_results": {"notes": ["HSE06 with spin–orbit coupling wasn't run, since so plain a metal would have no gap with it either.", "The remaining notes are on the crystal's structure and ground state.", "The crystal lies 14 meV per atom above another structure of this formula, a measured one (COD 1510368) in space group Imma."]}, "run_times": {"this_property": ["HSE06 single point with band energies (6 atoms, 144 k-points, bands at 4 k-points): 28 s on 16 vCPUs (AMD EPYC)."]}}